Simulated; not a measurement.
{"formula": "Y3Co3Ga8", "space_group": "Immm", "property": "orbital make-up of the electronic states", "method": {"name": "r²SCAN, with Löwdin's projections of the states", "program": "our DFT code", "known_error": "In our tests on 61 crystals, our DFT code and VASP agreed within 0.05 eV on a centre and 1 point on a share nine times in ten, but another choice of orbitals often changes a share by 10 to 60% of itself, and typically moves a centre by 0.1 eV, or by 0.3 for an early metal's d and 0.7 for a metal's p."}, "notes": ["Our DFT code projects the states on free atoms' orbitals, made orthogonal by Löwdin's method, and our own script averages over energy, so counts and shares are approximate.", "A shell's centre is the mean energy of the middle 80% of its filled states, over all its element's atoms, and its marks are the means around their 10% and 90% points. Its count includes its share of the bonds, so a formally empty shell has one too.", "Energies are from the Fermi level, and states are counted down to −12 eV, or −17 for Y 4d, Ga 4s and Ga 4p. A shell may have gaps between its marks, so its centre is a mean and needn't be a level. Weight in a distant band can pull a mark far out, and the centre too.", "Densities of states are of both spins, and are converged to about 5%, except beside narrow peaks and in dips. Those at the Fermi level are averaged over about 0.1 eV, so beside a steep edge they take in its tail.", "The rest of the states lies in shells that aren't named, such as most elements' outer s, or in no orbital, as between the atoms. Most metals' empty p shells aren't projected on, so their neighbours' counts and shares take in part of that weight.", "The d shell of Y is wide enough to take in part of the neighbours' states, so its weight in the filled states and at the Fermi level can be too high.", "The remaining notes are on the crystal's structure and ground state.", "r²SCAN puts the magnetic metals Cr, Fe and Co too low in energy beside many of their compounds, so one that has been made can seem unstable, most of all where that element is among its competing phases.", "r²SCAN can give a metal moments that are too large, or that the real one lacks, and can choose the wrong order."], "values": {"filled_shells": {"Y 4d": {"electrons_per_atom": 2.2, "centre_eV": -2.59, "lower_mark_eV": -7.2, "upper_mark_eV": -0.5}, "Co 3d": {"electrons_per_atom": 7.8, "centre_eV": -2.27, "lower_mark_eV": -3.8, "upper_mark_eV": -0.8}, "Ga 4s": {"electrons_per_atom": 1.0, "centre_eV": -7.06, "lower_mark_eV": -9.9, "upper_mark_eV": -2.8}, "Ga 4p": {"electrons_per_atom": 2.3, "centre_eV": -3.4, "lower_mark_eV": -7.9, "upper_mark_eV": -0.9}}, "states_at_the_fermi_level_per_eV_per_atom": 0.31, "mean_states_per_eV_per_atom_in_ranges_from_the_fermi_level": {"−1.5 to 0 eV": 0.62, "−0.3 to 0 eV": 0.38, "0 to 0.3 eV": 0.32, "0 to 1.5 eV": 0.42}, "shares_at_the_fermi_level_percent": {"Co 3d": 42, "Ga 4p": 26, "Y 4d": 24, "Ga 4s": 3, "the rest": 4}, "states_at_the_fermi_level_per_eV_per_atom_of_its_element": {"Y 4d": 0.35, "Co 3d": 0.61, "Ga 4s": 0.017, "Ga 4p": 0.14}}, "structure": {"cell": {"a": 4.14, "b": 9.404, "c": 12.249}, "sites": [["Y", "2a", 0, 0, 0], ["Y", "4i", 0, 0, 0.3095], ["Co", "2d", 0.5, 0, 0.5], ["Co", "4h", 0, 0.1855, 0.5], ["Ga", "8l", 0, 0.2876, 0.1258], ["Ga", "8l", 0, 0.3629, 0.3453]], "relaxed_in": "r²SCAN", "starting_structure": "a calculated one from the Alexandria database"}, "ground_state": {"method": "r²SCAN", "program": "our DFT code", "energy_above_hull_meV_per_atom": 44, "magnetic_order": "antiferromagnetic"}, "notes_on_the_results": {"notes": ["Within 1.5 eV of the Fermi level the density of states, per eV and atom and averaged over about 0.1 eV, is highest (0.86) at −1.30 eV. Within 1.5 eV of the Fermi level it is lowest (0.30) at +0.10 eV."]}, "run_times": {"this_property": ["Our DFT code, r²SCAN single point with density of states (28 atoms, 108 k-points, 672-point k-mesh for the density of states, spin-polarised): 2.0 min on 16 vCPUs (AMD EPYC)."]}}